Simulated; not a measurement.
{"formula": "MnTaO5", "space_group": "Pnma", "property": "altermagnetism and spin splitting", "method": {"name": "r²SCAN+U (U = 1.7 eV on Mn)", "program": "dft", "known_error": "Its classing of a given order agreed with a second analysis for all 137 antiferromagnets in our tests, so it is as sure as the calculated order and structure."}, "notes": ["The values leave out spin–orbit coupling.", "The remaining notes are on the crystal's structure and ground state.", "In our tests on oxides, the gap in r²SCAN with a U missed measured ones by 0.5 eV on average, and was about as often too wide as too narrow.", "r²SCAN+U can choose the wrong magnetic order, or give one to a crystal that really has none."], "structure": {"cell": {"a": 11.726, "b": 5.525, "c": 6.895}, "sites": [["Mn", "4c", 0.1551, 0.25, 0.4708], ["Ta", "4c", 0.4421, 0.25, 0.6613], ["O", "4a", 0, 0, 0], ["O", "4c", 0.0832, 0.25, 0.683], ["O", "4c", 0.2956, 0.25, 0.5239], ["O", "8d", 0.123, 0.5005, 0.3485]], "relaxed_in": "r²SCAN+U (U = 1.7 eV on Mn)", "starting_structure": "a guess, made by putting other elements into another crystal's structure, and relaxing or resizing it with learned potentials"}, "values": {"is_altermagnet": false, "largest_spin_moment_within_a_sphere_μB": 1.44, "best_other_order_less_best_altermagnet_meV_per_magnetic_atom": -9.5}, "ground_state": {"method": "r²SCAN+U", "program": "dft", "energy_above_hull_meV_per_atom": 223, "magnetic_order": "antiferromagnetic"}, "notes_on_the_results": {"notes": ["In the calculated order, spins are opposed in all of the Mn–Mn pairs at 4.58 Å and in all at 4.95 Å. The real crystal's pattern can be another.", "It isn't an altermagnet, since an inversion takes one spin's atoms to the other's, which makes the two spins' bands the same at every k-point. Of the orders that were searched, the best altermagnet lies 9.5 meV per Mn higher. That compares the best order of each sort on the structure and k-points of the search's rougher runs, and so leaves out what each gains by relaxing."]}}